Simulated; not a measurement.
{"formula": "Cu4TiTe4", "space_group": "I-42m", "property": "lattice thermal conductivity", "of": {"temperature_K": 600}, "method": {"name": "the phonons' Boltzmann equation with three-phonon, four-phonon and isotope scattering, and wave-like tunnelling between branches, on forces from r²SCAN", "program": "The DFT code, phono3py 4.13 and FourPhonon 1.3, with our own scripts for the force constants", "known_error": "In our test of r²SCAN near 300 K on 7 crystals with such strongly damped phonons, it was typically a factor of 1.4 from the measured value, and mostly too low."}, "notes": ["The crystal is taken as perfectly ordered, and any mixing of its elements on one kind of site, as in a solid solution, would usually lower the conductivity, and greatly if their masses differ widely.", "The conductivity is a mean over directions, for the perfect lattice as it is at 0 K, whether or not that survives to this temperature.", "The force constants were fitted to the forces in 132 randomly displaced supercells, with Born charges found by perturbation theory with r²SCAN.", "The strongest bonds set the cubic forces' share, which says little of a loosely held atom.", "The carriers' medians are weighted by the heat that each mode carries, and that of the free path needn't be the product of the other two. These medians follow whichever modes still carry the heat, so more scattering can raise them.", "Branches are counted from the lowest at each wavevector.", "The phonons' mesh has 1,210 wavevectors, and a listed mode's share of the heat is that of all its equivalent wavevectors together. The modes nearest Γ also stand for the longer waves that the mesh misses, so their shares, and those of the lowest frequencies, depend on the mesh. The four-phonon rates are sampled at random, so the lifetime and share of a mode that is scattered mostly that way can be far off.", "Tunnelling between branches is in the conductivity, and is left out of the shares of the heat and of the medians.", "An element's sites are numbered in the order in which the structure lists them.", "Wavevectors q are in the reciprocal axes of the conventional cell.", "The values leave out spin–orbit coupling.", "The remaining notes are on the crystal's structure and ground state.", "r²SCAN puts Cu's and Ag's filled d levels too high, so such a compound's gap is typically 0.6 to 1.1 eV too narrow, and can close."], "caution": "Some of these results are doubtful; see the notes after them.", "values": {"conductivity_W_per_m_K": 1.8, "conductivity_by_axis_W_per_m_K": {"a": 1.9, "b": 1.9, "c": 1.6}, "isotopically_pure_conductivity_W_per_m_K": 1.8, "conductivity_in_100_nm_grains_W_per_m_K": 1.2, "conductivity_by_axis_within_one_100_nm_grain_W_per_m_K": {"a": 1.2, "b": 1.2, "c": 1.1}, "frequency_below_which_heat_is_carried_in_100_nm_grains_cm-1": {"50%": 36, "90%": 69}, "percent_of_heat_by_the_lowest_three_branches_in_100_nm_grains": 84, "lattice_thermal_diffusivity_mm2_per_s": 1.0, "isochoric_heat_capacity_MJ_per_m3_K": 1.72, "heat_carriers": {"median_free_path_nm": 39, "median_speed_km_per_s": 1.9, "median_lifetime_ps": 20, "percent_of_heat_capacity_that_carries_half_the_heat": 0.59}, "frequency_below_which_heat_is_carried_cm-1": {"50%": 28, "90%": 60}, "percent_of_heat_by_frequency_cm-1": {"0 to 20": 32, "20 to 30": 21, "30 to 40": 17, "40 to 50": 15, "50 to 60": 6, "60 to 70": 4, "70 to 80": 2, "over 80": 4}, "percent_of_heat_by_branch": {"1": 38, "2": 34, "3": 17, "4": 2, "5": 2, "6": 2, "7 to 27": 5}, "modes_that_carry_the_most_heat": [{"branch": 1, "at": "q = (1/11, 0, 0)", "equivalent_wavevectors": 4, "frequency_cm-1": 12, "speed_km_per_s": 2.2, "lifetime_ps": 120, "percent_of_heat": 4.2}, {"branch": 1, "at": "q = (1/11, 0, 1/5)", "equivalent_wavevectors": 8, "frequency_cm-1": 14, "speed_km_per_s": 1.8, "lifetime_ps": 100, "percent_of_heat": 4.0}, {"branch": 2, "at": "q = (1/11, 0, 0)", "equivalent_wavevectors": 4, "frequency_cm-1": 12, "speed_km_per_s": 2.4, "lifetime_ps": 100, "percent_of_heat": 3.9}, {"branch": 3, "at": "q = (1/11, 0, 0)", "equivalent_wavevectors": 4, "frequency_cm-1": 18, "speed_km_per_s": 3.5, "lifetime_ps": 45, "percent_of_heat": 3.8}, {"branch": 1, "at": "q = (1/11, 1/11, 0)", "equivalent_wavevectors": 4, "frequency_cm-1": 13, "speed_km_per_s": 1.8, "lifetime_ps": 160, "percent_of_heat": 3.0}, {"branch": 2, "at": "q = (1/11, 0, 1/5)", "equivalent_wavevectors": 8, "frequency_cm-1": 18, "speed_km_per_s": 2.3, "lifetime_ps": 45, "percent_of_heat": 2.9}, {"branch": 1, "at": "q = (1/11, 1/11, 1/5)", "equivalent_wavevectors": 8, "frequency_cm-1": 18, "speed_km_per_s": 1.9, "lifetime_ps": 58, "percent_of_heat": 2.2}, {"branch": 1, "at": "q = (2/11, 1/11, 1/5)", "equivalent_wavevectors": 16, "frequency_cm-1": 24, "speed_km_per_s": 1.8, "lifetime_ps": 35, "percent_of_heat": 2.1}], "heat_capacity_weighted_anharmonic_linewidth_percent_of_frequency": 5.8, "that_linewidth_without_four_phonon_scattering_percent": 2.5, "cubic_forces_at_classical_thermal_displacements_percent_of_harmonic": 30, "four_phonon_percent_of_heat_carrying_phonons_scattering": 17, "tunnelling_percent_of_conductivity": 7}, "structure": {"cell": {"a": 5.959, "c": 12.052}, "sites": [["Cu", "4c", 0, 0.5, 0], ["Cu", "4e", 0, 0, 0.2367], ["Ti", "2a", 0, 0, 0], ["Te", "8i", 0.2426, 0.2426, 0.3745]], "relaxed_in": "r²SCAN", "starting_structure": "a calculated one, made by putting other elements into a structure from the Materials Project or the Crystallography Open Database and relaxing it with the learned potential PET-OMat"}, "ground_state": {"method": "r²SCAN", "program": "dft", "energy_above_hull_meV_per_atom": 0, "magnetic_order": "none"}, "notes_on_the_results": {"notes": ["The conductivity would be 22% higher without four-phonon scattering, and unchanged in the relaxation-time approximation.", "Our own correction for the longest sound waves, which phono3py's mesh samples poorly, gives 13% of the conductivity.", "The grains' walls are taken to scatter every phonon. The conductivity in grains includes 0.13 W/(m K) of tunnelling, which was calculated again with the walls' scattering added to the modes' widths. The values by axis within one grain include tunnelling.", "Tunnelling isn't calculated again for the mean values without four-phonon scattering and with one isotope of each element, but is held at 0.12 W/(m K).", "By the fitted force constants, the lowest optical mode at Γ is 63 cm⁻¹, with 64% of its kinetic energy on Te and 36% on Cu (19% on Cu2 and 17% on Cu1); and the lowest mode of the waves that double the cell, at q = (1/2, 1/2, 0), is 42 cm⁻¹, with 65% of its kinetic energy on Te and 35% on Cu (19% on Cu1 and 16% on Cu2). A mode can be low because its atoms are heavy, so these shares needn't show which atom is held most loosely.", "At 600 K its phonons are strongly damped. Heat then also shifts their frequencies, which is left out, and can change the value by a third or more.", "A separate calculation of its harmonic spectrum, by frozen waves, found no imaginary mode at its own wavevectors."]}, "run_times": {"this_property": ["Drawing of randomly displaced supercells: 1 s on 4 vCPUs (Intel Xeon).", "r²SCAN single point, 29 runs: from 9 s (36 atoms, 12 k-points) to 49 s (45 atoms, 9 k-points) on 16 vCPUs, summing to 10 min.", "r²SCAN single point, 107 runs: from 13 s (27 atoms, 9 k-points) to 2.7 min (45 atoms, 12 k-points) on 4 vCPUs, summing to 83 min.", "r²SCAN DFPT permittivity and Born charges with their ground state (9 atoms, 147 k-points, further k-points of its own for the field's response): 2.0 min on 4 vCPUs (Intel Xeon 6975P-C).", "phono3py and FourPhonon, phonon Boltzmann transport with three-phonon scattering and randomly sampled four-phonon processes, after a fit of force constants to given forces (9 atoms, 1,210 three-phonon q-points): 12 min on 16 vCPUs (AMD EPYC).", "Together these used 11 vCPU-hours."]}}